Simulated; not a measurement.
{"formula": "LaHf2F11", "space_group": "Ibam", "property": "phonon spectrum", "method": {"name": "harmonic phonons by finite displacements in r²SCAN", "program": "The DFT code for the forces and phonopy 4.13 for the interpolation, with our own scripts for the force constants and sums", "known_error": "In our tests of r²SCAN on insulators without moments, the highest optical frequency at Γ, without any longitudinal shift, was typically 1.3% from the measured one (91 crystals) and the entropy at 298 K 1.2% (62), with nine in ten within about 6 and 4%, but one soft polar mode was 30% too low."}, "notes": ["The force constants are from frozen waves at 5 distinct wavevectors, on a superlattice that is at least 15 Å across.", "The LO–TO splitting is from Born charges and ε∞ found by perturbation theory with r²SCAN.", "The optical frequencies at Γ are without the shift of the longitudinal modes.", "The sums over the modes are given whether or not the crystal survives to each temperature, and leave out anharmonicity and thermal expansion.", "An instability between the calculated wavevectors could be missed, as could a weak one to a uniform strain.", "The Debye temperature is that of a Debye spectrum with the same mean frequency, and can lie far from the usual one, which rests on the sound waves.", "The dispersion's lines are in the reciprocal axes of the conventional cell, and run from Γ up to the wave that doubles the primitive cell. A point with * is interpolated, which is least sure for the lowest branches, and can make a real mode imaginary. At ζ = 0 the longitudinal modes have their shift for that direction.", "Wavevectors q are in the reciprocal axes of the conventional cell.", "The values leave out spin–orbit coupling.", "The remaining notes are on the crystal's structure and ground state.", "The gap of a halide in r²SCAN is typically 25 to 35% too narrow, by our tests."], "values": {"has_imaginary_modes": false, "highest_frequency_cm-1": 654, "optical_frequencies_at_gamma_cm-1": [32, 42, 43, 74, 78, 86, 87, 88, 96, 98, 99, 100, 102, 104, 104, 112, 128, 128, 136, 140, 142, 152, 156, 156, 168, 179, 179, 180, 180, 185, 194, 201, 201, 203, 214, 214, 214, 216, 223, 229, 239, 239, 240, 243, 252, 255, 262, 264, 268, 280, 284, 293, 301, 318, 326, 329, 333, 351, 354, 407, 420, 424, 424, 436, 437, 441, 445, 449, 453, 456, 461, 462, 464, 475, 475, 494, 567, 606, 610, 631, 653], "highest_longitudinal_frequency_at_gamma_cm-1": 654, "frequencies_at_zone_boundary_cm-1": {"q = (1/2, 1/2, 0)": [36, 49, 53, 66, 72, 74, 75, 75, 77, 86, 90, 92, 101, 104, 106, 116, 116, 122, 124, 133, 137, 140, 147, 148, 151, 153, 154, 155, 163, 164, 170, 174, 176, 197, 201, 203, 207, 208, 212, 215, 222, 226, 228, 229, 231, 232, 242, 245, 255, 277, 283, 284, 290, 291, 306, 312, 315, 320, 322, 327, 358, 361, 406, 421, 425, 433, 433, 439, 441, 446, 453, 458, 459, 459, 460, 462, 474, 477, 578, 585, 616, 628, 638, 641], "q = (1/2, 0, 1/2)": [37, 37, 53, 53, 64, 64, 79, 79, 87, 87, 88, 88, 106, 106, 113, 113, 118, 118, 130, 130, 133, 133, 144, 144, 155, 155, 156, 156, 164, 164, 170, 170, 188, 188, 200, 200, 211, 211, 218, 218, 222, 222, 226, 226, 240, 240, 243, 243, 264, 264, 276, 276, 291, 291, 311, 311, 318, 318, 325, 325, 360, 360, 407, 407, 429, 429, 438, 438, 446, 446, 455, 455, 460, 460, 461, 461, 477, 477, 580, 580, 619, 619, 642, 642], "q = (0, 1/2, 1/2)": [43, 43, 55, 55, 65, 65, 77, 77, 81, 81, 95, 95, 105, 105, 106, 106, 108, 108, 115, 115, 129, 129, 134, 134, 143, 143, 166, 166, 175, 175, 188, 188, 196, 196, 204, 204, 214, 214, 216, 216, 221, 221, 229, 229, 239, 239, 248, 248, 263, 263, 272, 272, 286, 286, 297, 297, 316, 316, 331, 331, 358, 358, 412, 412, 428, 428, 439, 439, 443, 443, 456, 456, 460, 460, 461, 461, 486, 486, 587, 587, 602, 602, 645, 645], "q = (0, 0, 1)": [51, 55, 59, 59, 60, 66, 72, 85, 85, 88, 88, 90, 91, 98, 100, 108, 108, 111, 117, 120, 139, 140, 142, 149, 155, 160, 164, 167, 167, 173, 189, 191, 192, 194, 198, 205, 205, 210, 217, 219, 224, 225, 226, 228, 235, 241, 245, 248, 252, 255, 268, 275, 284, 288, 293, 305, 323, 323, 324, 335, 351, 353, 405, 417, 421, 431, 440, 442, 444, 446, 453, 459, 460, 460, 463, 474, 475, 494, 578, 589, 602, 615, 638, 654]}, "dispersion_cm-1": {"(ζ, 0, 0)": {"ζ = 0": [0, 0, 0, 32, 42, 43, 74, 78, 86, 87, 88, 96, 98, 99, 100, 102, 104, 104, 112, 128, 128, 136, 140, 142, 154, 156, 156, 168, 179, 180, 180, 185, 186, 194, 201, 203, 210, 213, 214, 214, 223, 229, 239, 239, 240, 243, 252, 255, 262, 264, 268, 279, 280, 293, 294, 301, 318, 326, 329, 333, 351, 356, 407, 420, 425, 434, 436, 437, 441, 445, 449, 453, 456, 461, 464, 468, 475, 475, 567, 602, 610, 612, 631, 653], "ζ = 1/2*": [21, 37, 58, 60, 66, 71, 77, 79, 84, 88, 88, 89, 98, 108, 109, 115, 118, 118, 123, 132, 137, 137, 141, 149, 151, 157, 158, 159, 161, 162, 168, 170, 181, 196, 200, 201, 206, 210, 218, 219, 220, 227, 227, 228, 229, 241, 241, 249, 259, 271, 277, 285, 289, 299, 303, 311, 318, 318, 321, 327, 359, 360, 408, 409, 424, 433, 437, 442, 446, 446, 455, 455, 457, 458, 462, 463, 474, 479, 580, 581, 616, 623, 641, 644], "ζ = 1": [51, 55, 59, 59, 60, 66, 72, 85, 85, 88, 88, 90, 91, 98, 100, 108, 108, 111, 117, 120, 139, 140, 142, 149, 155, 160, 164, 167, 167, 173, 189, 191, 192, 194, 198, 205, 205, 210, 217, 219, 224, 225, 226, 228, 235, 241, 245, 248, 252, 255, 268, 275, 284, 288, 293, 305, 323, 323, 324, 335, 351, 353, 405, 417, 421, 431, 440, 442, 444, 446, 453, 459, 460, 460, 463, 474, 475, 494, 578, 589, 602, 615, 638, 654]}, "(0, ζ, 0)": {"ζ = 0": [0, 0, 0, 32, 42, 43, 74, 78, 86, 87, 88, 96, 98, 99, 100, 102, 104, 104, 112, 128, 128, 136, 140, 142, 152, 156, 168, 171, 179, 179, 180, 180, 185, 194, 201, 203, 210, 214, 214, 216, 223, 229, 230, 239, 240, 243, 252, 255, 262, 264, 268, 270, 281, 284, 293, 301, 318, 326, 329, 333, 353, 354, 412, 420, 424, 425, 436, 437, 441, 445, 449, 453, 456, 462, 464, 469, 475, 494, 567, 605, 606, 610, 631, 654], "ζ = 1/2*": [39, 46, 52, 63, 67, 72, 74, 78, 80, 85, 92, 92, 97, 100, 106, 106, 107, 110, 112, 117, 127, 132, 132, 137, 143, 151, 153, 170, 179, 180, 181, 193, 193, 197, 206, 210, 211, 211, 212, 217, 219, 220, 223, 235, 240, 241, 249, 258, 259, 266, 266, 272, 280, 291, 296, 299, 315, 318, 329, 332, 357, 358, 410, 415, 425, 434, 438, 439, 444, 444, 451, 457, 458, 459, 462, 463, 484, 487, 583, 594, 595, 613, 645, 646], "ζ = 1": [51, 55, 59, 59, 60, 66, 72, 85, 85, 88, 88, 90, 91, 98, 100, 108, 108, 111, 117, 120, 139, 140, 142, 149, 155, 160, 164, 167, 167, 173, 189, 191, 192, 194, 198, 205, 205, 210, 217, 219, 224, 225, 226, 228, 235, 241, 245, 248, 252, 255, 268, 275, 284, 288, 293, 305, 323, 323, 324, 335, 351, 353, 405, 417, 421, 431, 440, 442, 444, 446, 453, 459, 460, 460, 463, 474, 475, 494, 578, 589, 602, 615, 638, 654]}, "(0, 0, ζ)": {"ζ = 0": [0, 0, 0, 32, 42, 43, 75, 78, 86, 87, 88, 96, 98, 99, 100, 102, 104, 104, 112, 128, 128, 136, 140, 152, 156, 156, 168, 179, 179, 180, 180, 181, 185, 198, 201, 201, 203, 213, 214, 214, 216, 223, 229, 239, 240, 240, 243, 252, 255, 262, 266, 279, 280, 284, 293, 301, 318, 326, 329, 333, 351, 354, 407, 420, 424, 425, 436, 441, 445, 446, 449, 456, 461, 462, 464, 475, 475, 494, 567, 585, 606, 610, 631, 653], "ζ = 1/2*": [39, 43, 45, 54, 54, 58, 68, 78, 78, 88, 88, 92, 94, 98, 99, 103, 107, 112, 117, 120, 121, 146, 148, 151, 159, 159, 161, 169, 175, 176, 181, 189, 189, 195, 199, 203, 204, 210, 217, 218, 220, 227, 230, 234, 234, 238, 243, 250, 253, 259, 271, 280, 283, 287, 288, 302, 321, 325, 326, 334, 351, 353, 406, 418, 423, 432, 438, 440, 443, 446, 448, 456, 461, 462, 464, 475, 476, 494, 573, 585, 607, 610, 634, 654], "ζ = 1": [51, 55, 59, 59, 60, 66, 72, 85, 85, 88, 88, 90, 91, 98, 100, 108, 108, 111, 117, 120, 139, 140, 142, 149, 155, 160, 164, 167, 167, 173, 189, 191, 192, 194, 198, 205, 205, 210, 217, 219, 224, 225, 226, 228, 235, 241, 245, 248, 252, 255, 268, 275, 284, 288, 293, 305, 323, 323, 324, 335, 351, 353, 405, 417, 421, 431, 440, 442, 444, 446, 453, 459, 460, 460, 463, 474, 475, 494, 578, 589, 602, 615, 638, 654]}}, "density_of_states": {"bin_width_cm-1": 40, "percent_of_modes": [1, 8, 12, 10, 9, 14, 6, 7, 6, 0, 7, 11, 1, 0, 3, 3, 1]}, "mean_frequency_cm-1": 264, "mean_frequency_by_element_cm-1": {"La": 151, "Hf": 181, "F": 290}, "debye_temperature_of_the_mean_frequency_K": 507, "widest_gap_cm-1": 73, "branch_groups": [{"branches": 60, "range_cm-1": [0, 335], "kinetic_energy_percent": {"F": 72, "Hf": 18}}, {"branches": 2, "range_cm-1": [351, 361], "kinetic_energy_percent": {"F": 96}}, {"branches": 16, "range_cm-1": [405, 494], "kinetic_energy_percent": {"F": 95}}, {"branches": 6, "range_cm-1": [567, 654], "kinetic_energy_percent": {"F": 96}}], "zero_point_energy_meV_per_atom": 49.1, "vibrational_free_energy_meV_per_atom": {"50 K": 49, "100 K": 46, "200 K": 32, "298 K": 9, "600 K": -100, "1000 K": -302}, "vibrational_entropy_J_per_K_mol_atoms": {"50 K": 2.6, "100 K": 8.0, "200 K": 18.3, "298 K": 26.2, "600 K": 42.1, "1000 K": 54.5}, "isochoric_heat_capacity_J_per_K_mol_atoms": {"50 K": 4.9, "100 K": 11.2, "200 K": 18.2, "298 K": 21.2, "600 K": 23.9, "1000 K": 24.5}, "isochoric_specific_heat_at_298_K_J_per_g_K": 0.422, "mean_on_site_force_constant_N_per_m": {"La": 222, "Hf": 489, "F": 124}, "rms_displacement_along_one_axis_at_298_K_Å": {"La": 0.071, "Hf": 0.069, "F": 0.14}, "rms_displacement_along_one_axis_at_0_K_Å": {"La": 0.032, "Hf": 0.028, "F": 0.069}, "rms_displacement_by_axis_at_298_K_Å": {"La": {"a": 0.073, "b": 0.072, "c": 0.069}, "Hf": {"a": 0.057, "b": 0.061, "c": 0.085}, "F": {"a": 0.121, "b": 0.136, "c": 0.16}}}, "structure": {"cell": {"a": 7.76, "b": 10.089, "c": 11.146}, "sites": [["La", "4a", 0, 0, 0.25], ["Hf", "8j", 0.1314, 0.3196, 0], ["F", "4d", 0.5, 0, 0], ["F", "8j", 0.1314, 0.7196, 0], ["F", "16k", 0.1022, 0.1879, 0.1351], ["F", "16k", 0.238, 0.0768, 0.3732]], "relaxed_in": "r²SCAN", "starting_structure": "a calculated one from the Materials Project"}, "ground_state": {"method": "r²SCAN", "program": "dft", "energy_above_hull_meV_per_atom": 8, "magnetic_order": "none"}, "notes_on_the_results": {"notes": ["The zone's boundary is listed only where a wave doubles the cell. The softest mode there has 45% of its kinetic energy on Hf, 35% on F and 20% on La. F moves furthest."]}, "run_times": {"this_property": ["r²SCAN single point (28 atoms, 32 k-points): 23 s on 4 vCPUs (AMD EPYC).", "r²SCAN single point, 107 runs: from 13 s (28 atoms, 32 k-points) to 40 s (56 atoms, 16 k-points) on 16 vCPUs, summing to 47 min.", "r²SCAN DFPT permittivity and Born charges with their ground state (28 atoms, 3×3×3 k-mesh, further k-points of its own for the field's response): 28 s on 16 vCPUs (AMD EPYC).", "phonopy, phonon spectrum and thermal properties from given force constants (28 atoms): 8 s on 4 vCPUs (AMD EPYC).", "phonopy, phonon density of states from given force constants (28 atoms): 4 s on 4 vCPUs (AMD EPYC).", "phonopy, phonon dispersion from given force constants (28 atoms): 2 s on 4 vCPUs (AMD EPYC).", "Together these used 13 vCPU-hours."]}}